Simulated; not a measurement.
{"formula": "CuFeAlO4", "space_group": "C222_1", "property": "magnetic ground state among collinear orders", "method": {"name": "r²SCAN+U (U = 3 eV on Cu and 2.5 eV on Fe)", "program": "dft", "known_error": "On oxides and halides with a U in our tests, it told rightly whether a magnet has a net moment or is an antiferromagnet in 158 of 184, missed measured ordered moments by 0.3 μB on average, and gave an order to 10 of 11 that really have none. Its competing phases and elements may have used any of our builds. Put on one zero, their energies agreed within 0.13 meV per atom in nine of ten, but about one magnetic run in fifty ended in another state."}, "notes": ["The moments are spins alone, and a site's is that within a sphere whose radius is about 0.4 of its atom's shortest bond.", "A label such as O3 counts that element's sites, in the structure's order.", "In our tests on ten oxides and oxychlorides of divalent Cu, the gap in r²SCAN with a U missed measured ones by 0.4 eV on average, and was from 1.0 too narrow to 0.4 too wide.", "Where Cu is beyond divalent, the gap and the moments can be false: r²SCAN with a U gave both to LaCuO₃, whose films are paramagnetic metals (Wang et al., arXiv:2504.07369, 2025).", "With a U, an order of the d orbitals can distort a crystal far more than it really does."], "caution": "Some of these results are doubtful; see the notes after them.", "structure": {"cell": {"a": 8.047, "b": 8.602, "c": 8.139}, "sites": [["Cu", "8c", 0.122, 0.1212, 0.123], ["Fe", "8c", 0.1307, 0.3692, 0.3736], ["Al", "4a", 0.7535, 0, 0], ["Al", "4b", 0, 0.736, 0.25], ["O", "8c", 0.1203, 0.1287, 0.3759], ["O", "8c", 0.1211, 0.3893, 0.1311], ["O", "8c", 0.1265, 0.1445, 0.8761], ["O", "8c", 0.1321, 0.3834, 0.6209]], "relaxed_in": "r²SCAN+U (U = 3 eV on Cu and 2.5 eV on Fe)", "starting_structure": "a calculated one from the Open Quantum Materials Database"}, "values": {"magnetic_order": "antiferromagnetic", "kind_of_order_is_decided_in_this_method": true, "net_moment_μB_per_formula_unit": 0.0, "site_moments_μB": {"Cu": [0.72, -0.72], "Fe": [3.97, -3.97], "O3": [0.17, -0.17], "O1": [0.11, -0.11], "O4": [0.22, -0.22]}, "list_of_orders_from_another_structure_or_filling": [{"order": "spins opposed in half of the Cu–Cu pairs at 2.87 Å, none of the Cu–Fe pairs at 2.88 Å and half at 2.96 Å", "energy_meV_per_magnetic_atom": -2.3}, {"order": "parallel spins", "energy_meV_per_magnetic_atom": 0}, {"order": "spins opposed in half of the Cu–Cu pairs at 2.87 Å, half of the Cu–Fe pairs at 2.88 Å and half at 2.96 Å", "energy_meV_per_magnetic_atom": 2.7}, {"order": "the ground state's order (spins opposed in half of the Cu–Cu pairs at 2.87 Å, half of the Cu–Fe pairs at 2.88 Å and none at 2.96 Å)", "energy_meV_per_magnetic_atom": 4.6}, {"order": "Cu opposed to Fe (spins opposed in none of the Cu–Cu pairs at 2.87 Å, all of the Cu–Fe pairs at 2.88 Å and all at 2.96 Å)", "energy_meV_per_magnetic_atom": 9.4}]}, "ground_state": {"method": "r²SCAN+U", "program": "dft", "energy_above_hull_meV_per_atom": 81}, "notes_on_the_results": {"notes": ["By their coarse meshes of k-points, the list's energies can be several meV off.", "The runs in the list of orders had another structure, spin state or filling of the orbitals than the ground state, so their energies don't measure the coupling of its spins.", "The crystal's relaxation began in space group P4_122 with 28 atoms in the primitive cell, and didn't keep that symmetry.", "Spins are opposed in all of the Cu–Cu pairs at 2.85 Å and in none at 2.89 Å. The spins form (001) layers 2.0 Å apart, two up and two down.", "This is the lowest state found from 12 collinear starts. The list's distances and energies, per Cu or Fe atom, are from rougher runs with fewer k-points, on the structure to which parallel spins first relaxed. With the two compared states relaxed and with the full k-points, this state lies 2.1 meV per Cu or Fe atom below parallel spins. The order that is lowest in the list ends 2.6 meV per Cu or Fe atom above this one. The list leaves out further states, from +5.7 up.", "Parallel spins gain 38 meV per Cu or Fe atom by a distortion that changes the crystal's symmetry, to which an opposed order led, and the comparison allows for that.", "The electrons with a U may settle in several states, and this is the lowest that a search found in this cell. The orbitals with a U have less symmetry than the starting structure, and the atoms were free to follow."]}}